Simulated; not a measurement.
{"conductor": "Al3Ti (D022)", "space_group": "I4/mmm (139)", "shape": "a free-standing (112) film", "atoms_in_the_bare_cut's_repeat": "Al3Ti", "nominal_thickness_nm_at_r²SCAN's_lattice": 0.23, "series": ["The (112) films of Al3Ti (D022)"], "about": "The ballistic conductance counts the channels that are open along the current, with the atoms at rest. It's the most that this perfect periodic structure could pass, with ideal contacts, and isn't a resistivity: a real line conducts far less once it's longer than a mean free path, and roughness can scatter its surface's states most.", "method": "Plane-wave PAW DFT in VASP, in r²SCAN, PBEsol and RPBE, at 450 eV, with the datasets Al and Ti_pv, about 15 Å of vacuum and no dipole correction. The structure is r²SCAN's, and in PBEsol and RPBE it's scaled evenly to that method's own bulk volume, without being relaxed again. The self-consistent run, which gives the work function, has a Gaussian smearing of 0.06 eV, and k-points that span 60 Å or more. In its fixed potential we took the bands and their slopes at 641 k-points in r²SCAN, on a mesh that is 3 times as fine near the Fermi level. Our own script then continued each level linearly across its cell of that mesh, found the chemical potential at 300 K, and averaged the number of open channels over the electrons' energies. The bulk's values are calculated likewise, along the same direction. The nominal thickness is that of a layer that holds the conductor's atoms at the bulk's mean volume for an atom. The excess energy is at 0 K, over as much of the bulk crystal as its atoms make. 1 fΩ m² is 10⁻¹⁵ Ω m², and one quantum is 77.5 µS.", "structure_found_by": "It's a flat cut through the crystal. It keeps r²SCAN's bulk lattice along its plane, in the shortest repeat. PBEsol relaxed all its atoms, both as cut and from a shaken start with no symmetry. The shaken one ended no lower, to within 4 meV, so r²SCAN then relaxed the other. Longer repeats and other packings weren't searched, so it needn't be the lowest form, and a real film might reconstruct or break up. r²SCAN's relaxation has 0.1 eV of smearing, and k-points that span 40 Å or more. With those it also tried a start with parallel moments. The cell is 0.368 eV lower with moments, so it was relaxed again with them, and the other methods start from those. Each method's final run also started from larger moments, whose state is taken, with no further relaxation, if it's over 3 meV lower. Another magnetic order may be lower still.", "tests": "Our sums gave free electrons' exact conductance within 1% in one, two and three dimensions, but they can miscount at a node or a small gap, usually upwards, unless the mesh there is very fine. Several metals' bulk conductances are within about 1% of those that a second code, our DFT code, gave by another method, and CoSi's and CuAl2's within 3%. A finer mesh moved most tested bulks' by at most about 1%. In seven films, of Cu, Ru, Mo, NiAl, MoP, CoSi and NbAs, a cutoff of 600 eV, 5 Å more vacuum, denser k-points or a finer mesh for the bands moved r²SCAN's conductance by at most 1.1%, its excess energy by 0.4% and its work function by 0.03 eV (0.7%). ", "lab_check": "The conductance hasn't been checked against measurements. The work functions missed our check, on 24 clean faces of ten elements, in films of 1.5 nm or more, against Derry, Kern and Worth's recommended values (as arXiv:1902.07811 quotes them). On average r²SCAN's were 0.28 eV (5.9%) off, PBEsol's 0.20 eV (4.2%) and RPBE's 0.41 eV (8.7%), mostly too low, where our mark was 5%. Their changes between faces were 38 to 43% off, against a mark of 35%, though about 89% had the right sign.", "doubts": ["Some of these results are doubtful; see the notes after them."], "results": {"r²SCAN": {"ballistic_conductance_along": {"[11-1]": {"in_quanta_of_2e2_over_h_per_nm_of_width": 2.7, "per_area_of_the_cross_section_per_fOhm_m2": 0.916, "the_bulk's_per_fOhm_m2": 0.516, "over_the_bulk's": 1.78, "quanta_with_the_chemical_potential_shifted_by_eV": {"-0.2": 2.55, "-0.1": 2.53, "+0.1": 2.67, "+0.2": 2.54}, "percent_in_the_up_spin": 61, "conductivity_over_the_bulk's_if_all_states_had_one_lifetime": 1.82}, "[1-10]": {"in_quanta_of_2e2_over_h_per_nm_of_width": 2.55, "per_area_of_the_cross_section_per_fOhm_m2": 0.865, "the_bulk's_per_fOhm_m2": 0.494, "over_the_bulk's": 1.75, "quanta_with_the_chemical_potential_shifted_by_eV": {"-0.2": 2.23, "-0.1": 2.32, "+0.1": 2.6, "+0.2": 2.61}, "percent_in_the_up_spin": 51, "conductivity_over_the_bulk's_if_all_states_had_one_lifetime": 1.93}}, "density_of_states_at_the_chemical_potential_per_eV_and_atom_of_the_conductor": 0.692, "the_bulk's_density_of_states": 0.395, "work_function_eV": 4.25, "excess_energy_eV_per_atom": 1.337, "excess_energy_per_nominal_surface_J_m2": 1.57, "moments_in_the_atoms'_spheres_muB": {"least": 0.02, "most": 1.67, "sum": 1.77}}, "PBEsol": {"lengths_scaled_by": 0.999, "ballistic_conductance_along": {"[11-1]": {"in_quanta_of_2e2_over_h_per_nm_of_width": 2.53, "per_area_of_the_cross_section_per_fOhm_m2": 0.86, "the_bulk's_per_fOhm_m2": 0.514, "over_the_bulk's": 1.67, "quanta_with_the_chemical_potential_shifted_by_eV": {"-0.2": 3.37, "-0.1": 2.93, "+0.1": 2.85, "+0.2": 3.14}, "percent_in_the_up_spin": 72, "conductivity_over_the_bulk's_if_all_states_had_one_lifetime": 1.74}, "[1-10]": {"in_quanta_of_2e2_over_h_per_nm_of_width": 2.62, "per_area_of_the_cross_section_per_fOhm_m2": 0.889, "the_bulk's_per_fOhm_m2": 0.49, "over_the_bulk's": 1.82, "quanta_with_the_chemical_potential_shifted_by_eV": {"-0.2": 3.5, "-0.1": 2.95, "+0.1": 3.14, "+0.2": 3.53}, "percent_in_the_up_spin": 42, "conductivity_over_the_bulk's_if_all_states_had_one_lifetime": 1.89}}, "density_of_states_at_the_chemical_potential_per_eV_and_atom_of_the_conductor": 0.826, "the_bulk's_density_of_states": 0.424, "work_function_eV": 4.23, "excess_energy_eV_per_atom": 1.444, "excess_energy_per_nominal_surface_J_m2": 1.7, "moments_in_the_atoms'_spheres_muB": {"least": 0.02, "most": 1.23, "sum": 1.29}}, "RPBE": {"lengths_scaled_by": 1.0133, "ballistic_conductance_along": {"[11-1]": {"in_quanta_of_2e2_over_h_per_nm_of_width": 2.54, "per_area_of_the_cross_section_per_fOhm_m2": 0.849, "the_bulk's_per_fOhm_m2": 0.503, "over_the_bulk's": 1.69, "quanta_with_the_chemical_potential_shifted_by_eV": {"-0.2": 3.39, "-0.1": 3.16, "+0.1": 2.53, "+0.2": 2.67}, "percent_in_the_up_spin": 63, "conductivity_over_the_bulk's_if_all_states_had_one_lifetime": 1.76}, "[1-10]": {"in_quanta_of_2e2_over_h_per_nm_of_width": 2.57, "per_area_of_the_cross_section_per_fOhm_m2": 0.859, "the_bulk's_per_fOhm_m2": 0.479, "over_the_bulk's": 1.8, "quanta_with_the_chemical_potential_shifted_by_eV": {"-0.2": 3.13, "-0.1": 2.67, "+0.1": 2.76, "+0.2": 2.9}, "percent_in_the_up_spin": 41, "conductivity_over_the_bulk's_if_all_states_had_one_lifetime": 2.01}}, "density_of_states_at_the_chemical_potential_per_eV_and_atom_of_the_conductor": 0.87, "the_bulk's_density_of_states": 0.438, "work_function_eV": 4.08, "excess_energy_eV_per_atom": 1.21, "excess_energy_per_nominal_surface_J_m2": 1.38, "moments_in_the_atoms'_spheres_muB": {"least": 0.01, "most": 1.38, "sum": 1.43}}}, "agreement_on_the_conductance_per_area": {"[11-1]": {"range_across_methods_as_percent_of_their_mean": 8, "it_is": "above the bulk's in every method"}, "[1-10]": {"range_across_methods_as_percent_of_their_mean": 3, "it_is": "above the bulk's in every method"}}, "inside_the_film": {"about": "In r²SCAN. The shares of the conductance along [11-1] weigh each state by its projections on the atoms' spheres, which favour d orbitals.", "layers": 1, "percent_of_the_conductance_by_layer_from_the_top": [["Al3Ti", 100.0]]}, "structure_in_r²SCAN": {"repeat_A": [[5.0601, 0.0, 0.0], [0.0, 5.4056, 0.0]], "currents'_directions": {"[11-1]": [1.0, 0.0, 0.0], "[1-10]": [0.0, 1.0, 0.0]}, "atoms_A": [["Al", 2.53, 1.336, 7.5], ["Al", 2.53, 4.069, 7.5], ["Al", 0.0, 2.703, 7.5], ["Ti", 0.0, 0.0, 7.5]], "their_moments_muB": [0.03, 0.03, 0.01, 1.62]}, "notes_on_the_results": {"doubts": ["It has moments in r²SCAN, unlike the bulk in these runs. r²SCAN tends to overestimate a metal's moments, so they may be too large or spurious."]}, "run_times": ["r²SCAN relaxation of a bulk crystal, in VASP, 2 runs (4 atoms): 65 to 144 s each on 16 vCPUs (AMD EPYC).", "r²SCAN bands of a bulk crystal, in VASP (4 atoms): 1,360 s on 32 vCPUs (Intel Xeon).", "PBEsol relaxation of a bulk crystal, in VASP, 2 runs (4 atoms): 24 to 29 s each on 16 vCPUs (AMD EPYC, Intel Xeon).", "PBEsol bands of a bulk crystal, in VASP (4 atoms): 480 s on 32 vCPUs (AMD EPYC).", "RPBE relaxation of a bulk crystal, in VASP, 2 runs (4 atoms): 26 to 50 s each on 16 vCPUs (AMD EPYC).", "RPBE bands of a bulk crystal, in VASP (4 atoms): 1,020 s on 32 vCPUs (AMD EPYC).", "PBEsol relaxation of a film, in VASP, 2 runs (4 atoms): 30 to 89 s each on 16 vCPUs (AMD EPYC, Intel Xeon).", "r²SCAN relaxation of a film, in VASP, 2 runs (4 atoms): 143 to 636 s each on 16 vCPUs (AMD EPYC).", "r²SCAN single point of a film, in VASP, 2 runs (4 atoms): 203 to 330 s each on 16 vCPUs (AMD EPYC, Intel Xeon).", "r²SCAN bands of a film, in VASP (4 atoms): 3,012 s on 16 vCPUs (AMD EPYC).", "r²SCAN single point of a bulk crystal, in VASP (4 atoms): 827 s on 16 vCPUs (AMD EPYC).", "PBEsol bands of a film, in VASP (4 atoms): 1,087 s on 16 vCPUs (Intel Xeon).", "PBEsol single point of a film, in VASP (4 atoms): 110 s on 16 vCPUs (AMD EPYC).", "PBEsol single point of a bulk crystal, in VASP (4 atoms): 248 s on 16 vCPUs (AMD EPYC).", "RPBE bands of a film, in VASP (4 atoms): 1,371 s on 16 vCPUs (AMD EPYC).", "RPBE single point of a film, in VASP (4 atoms): 91 s on 16 vCPUs (AMD EPYC).", "RPBE single point of a bulk crystal, in VASP (4 atoms): 174 s on 16 vCPUs (AMD EPYC)."]}